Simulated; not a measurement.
{"film": "amorphous InGaZnO₄ of low density (5.53 g/cm³)", "defect": "one added H", "method": "Plane-wave PAW DFT in VASP 6.6.1, with the potentials In_d, Ga_d_GW, Zn, O and H, at 450 eV, in a periodic amorphous cell of about 72 metal atoms, made self-consistent at the one k-point (¼, ¼, ¼). Each run begins with a rough one in PBEsol, which in a charged cell gives a BRMIX warning, as it starts from neutral atoms. Every run is a single point at a structure that r²SCAN relaxed in our DFT code, in a cell that a learned potential had quenched. A defect's structure is a minimum from a search about one site. It needn't be the lowest there, nor its charge the stable one. The cell has one defect for about 100 O, and a uniform background cancels any charge. Its O are matched to the perfect film's by the least movement, which also names any vacant site, and a distance from the defect is from the nearest of that site and its H. r²SCAN and LAK are meta-GGAs, and HSE06 is a screened hybrid. A quadrupole coupling, as NMR sees it, is C_Q = eQV_zz/h, where V_zz is the largest principal value in size of the electric field gradient at the nucleus, with the atoms at rest and no spin. η is that tensor's asymmetry, from 0 to 1, and near 1 the sign of C_Q means little. Q is 2.85783 for ²H, −25.58 for ¹⁷O, 772 for ¹¹⁵In, 107 for ⁷¹Ga and 122 for ⁶⁷Zn, in mb (Pyykkö, Mol. Phys. 116, 1328, 2018), the last good to 8%. The cores are frozen, so their polarisation is left out. The atoms described are any H, any hydroxyl's O, the nearest metal to any H on metal and, where electrons are trapped, the nearby metal or pair of metals whose spheres gain most s electrons in r²SCAN. Beside an H, those must also match the metals that hold the electrons in our DFT code. If that leaves no O or no metal, the most changed one is added, which is that within 4 Å whose 1s level the defect moves most, up or down. In, Ga and Zn count as bonded to O within 2.65, 2.35 and 2.5 Å, and to H within 2.45, 2.2 and 2.25, and H to O within 1.3.", "film's_making": "The film is modelled by 8 cubic, periodic and stoichiometric cells of 168 atoms, with no surface and no hydrogen of their own. A learned potential cooled each from a melt, at 10 K/ps from 1,900 to 700 K, in a swollen box that it then released, which left it less dense, with wider voids. r²SCAN relaxed the cells to zero pressure, though a cube keeps a shear stress of about 1 GPa, and aged them: it put a vacancy (neutral, and +2) or a proton at each O, or a hydride beside each metal atom, relaxed, undid that and relaxed again, and kept any form that was over 0.04 eV lower with no O–O or metal–metal bond. A wider search can still find lower ones. A sputtered or ALD film isn't made so, and its structure may differ.", "known_errors": "Against PySCF's r²SCAN with all electrons in 11 small molecules, the gradients at In, Ga and Zn were on average 10 to 12% too small with the usual potentials, and 2 to 4% with semicore ones, which free the next s and p shells. With either they were about 4% too small at O, and 3% too large at H. In four cells of amorphous InGaZnO₄, semicore potentials raised In's by 10%, Ga's by 9% and Zn's by 4%. No value here is corrected for that. In five defects' cells with the usual potentials, a cutoff of 600 eV or four k-points moved an element's in r²SCAN by under 1% on average. No larger cell was tried, and no second code has repeated a film.", "lab_check": "Against seven measured couplings of Zn, Ga and O in crystalline oxides and hydroxides, r²SCAN's median miss was 20%, which misses our bar of 15%, LAK's 20% and HSE06's 18%. r²SCAN's were 20 to 26% too small at three Ga, 43% at the one Zn, and up to 17% too large at three O. With semicore potentials, which we tried afterwards, its median miss was 18%. We found none at In or H, or in a film.", "series": "Quadrupole couplings: added H atoms in amorphous InGaZnO₄ of low density (5.53 g/cm³)", "cell": {"name": "cell 7, site 120", "atoms_with_no_defect": "In24 Ga24 Zn24 O96", "side_Å": 13.14, "film's_density_g/cm³": 5.53}, "charge": "−1", "hydrogen_is": "H on metal", "atoms_within_4_Å_of_the_defect_or_described_below,_by_their_numbers_in_this_cell,_xyz_in_Å": "H 168: 0.00 0.00 0.00; In 5: 0.80 -0.10 1.68; In 17: -0.94 1.32 -1.69; O 106: 0.77 2.57 -0.90; O 141: -1.95 2.14 -0.09; O 91: 2.02 -1.77 1.26; O 131: 0.02 1.76 2.41; O 120: -2.52 -0.28 -1.68; O 95: 0.09 0.18 -3.05; O 127: -2.42 -1.72 0.97; O 119: 2.60 0.96 1.50; Ga 43: -2.35 -1.94 -0.84; In 21: -0.29 3.04 0.90; O 126: -0.64 -0.77 3.13; O 98: 3.08 -0.03 -1.13; In 0: 2.75 1.85 -0.39; O 93: -0.23 -3.37 0.77; Zn 49: -1.13 -2.50 2.22; O 90: -1.13 -2.76 -1.96; Ga 37: -0.25 -1.63 -3.18; Zn 60: -1.62 1.00 3.12; Ga 28: 1.61 -3.39 0.42; Zn 55: 3.72 -1.35 0.19", "about_this_form": ["This form came from a search for H on metal, which usually isn't the lowest at this charge: in r²SCAN a hydroxyl beside a metal–metal bond is often lower."], "nuclei": [{"nucleus": "²H of atom 168", "is": "an H on metal", "neighbours_(and_how_many_O_each_metal_has)": "In at 1.86 Å (4 O), In at 2.34 Å (5 O); nearest O at 2.83 and 2.90 Å", "C_Q_MHz": {"r²SCAN": 0.047, "LAK": 0.05, "HSE06": 0.049}, "η": {"r²SCAN": 0.13, "LAK": 0.13, "HSE06": 0.12}}, {"nucleus": "¹⁷O of atom 93", "is": "the most changed O within 4 Å", "neighbours_(and_how_many_O_each_metal_has)": "Ga at 1.82 Å (5 O), Ga at 1.88 Å (5 O), Zn at 1.92 Å (4 O)", "from_the_defect_Å": 3.46, "in_the_perfect_film": "Ga at 1.84 Å (5 O), Ga at 1.85 Å (6 O), Zn at 1.89 Å (4 O)", "moved_from_there_Å": 0.15, "in_the_perfect_film_in_r²SCAN": {"C_Q_MHz": 5.3, "η": 0.14}, "C_Q_MHz": {"r²SCAN": 5.03, "LAK": 4.67, "HSE06": 5.22}, "η": {"r²SCAN": 0.35, "LAK": 0.38, "HSE06": 0.35}}, {"nucleus": "¹¹⁵In of atom 5", "is": "the nearest metal to an H on metal", "neighbours": "O at 2.10, 2.11, 2.14 and 2.15 Å; H at 1.86 Å; nearest metal Zn at 3.03 Å", "from_the_defect_Å": 1.86, "in_the_perfect_film": "O at 2.07, 2.07, 2.07, 2.14 and 2.21 Å; nearest metal Zn at 3.08 Å", "moved_from_there_Å": 0.71, "in_the_perfect_film_in_r²SCAN": {"C_Q_MHz": 410, "η": 0.21}, "C_Q_MHz": {"r²SCAN": -109, "LAK": -108, "HSE06": -116}, "η": {"r²SCAN": 0.48, "LAK": 0.48, "HSE06": 0.47}}], "other_atoms_within_4_Å": {"columns": "the atom (and its neighbours), its distance from the defect in Å, C_Q in MHz in the perfect film in r²SCAN, the same here in r²SCAN, LAK and HSE06, and η here in r²SCAN", "rows": ["In 17 (5 O and 1 H, was 5 O) 2.34 -337 -346 -345 -366 0.17", "O 106 (In3Zn) 2.83 2.01 1.85 1.69 1.98 0.51", "O 141 (In3) 2.90 4.97 5.33 4.87 5.63 0.51", "O 91 (In2GaZn) 2.96 -2.75 -2.11 -1.96 -2.25 0.73", "O 131 (In2Zn) 2.98 -3.44 -2.79 -2.51 -3.01 0.62", "O 120 (In2Ga, was In2Ga2) 3.04 3.23 4.17 3.95 4.34 0.31", "O 95 (InGaZn) 3.05 4.29 5.18 4.78 5.42 0.41", "O 127 (InGaZn) 3.12 -4.48 4.71 4.33 4.94 0.84", "O 119 (In2Ga) 3.15 4.62 4.72 4.42 4.95 0.56", "Ga 43 (4 O) 3.17 -18.4 -20.5 -20.5 -21.3 0.96", "In 21 (5 O) 3.18 97 -127 -126 -136 0.60", "O 126 (In2Zn2) 3.28 1.45 -1.71 -1.66 -1.80 0.97", "O 98 (InGaZn) 3.28 5.69 5.89 5.46 6.06 0.35", "In 0 (5 O) 3.34 261 271 266 285 0.48", "Zn 49 (4 O) 3.53 30.4 27.7 28.2 28.0 0.53", "O 90 (InGa2, was InGa3) 3.57 -3.64 3.95 3.75 4.08 0.94", "Ga 37 (4 O, was 5 O) 3.59 -16.7 17.0 17.1 17.7 0.72", "Zn 60 (4 O) 3.66 13.4 13.8 14.1 14.2 0.61", "Ga 28 (5 O) 3.78 -12.0 6.4 6.4 6.5 0.92", "Zn 55 (5 O) 3.97 14.9 17.1 17.5 17.2 0.48"]}, "run_times": ["r²SCAN ground state, with core levels and field gradients, in VASP, 2 runs (168 to 169 atoms): 681 to 1,029 s each on 16 vCPUs (AMD EPYC, Intel Xeon).", "LAK ground state, with core levels and field gradients, in VASP (169 atoms): 832 s on 16 vCPUs (AMD EPYC).", "HSE06 ground state, with core levels and field gradients, in VASP (169 atoms): 3,495 s on 16 vCPUs (Intel Xeon)."]}